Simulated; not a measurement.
{"material": "amorphous Al₆₉Si₂₆B₅ oxide", "nominal_atomic_percent": {"Al": 26.24, "B": 1.9, "O": 61.98, "Si": 9.89}, "how_its_cells_were_made": "The learned potential PET-MAD-S 1.6 cooled 6 melts of about 100 atoms (starting temperature 4100 to 4500 K) at 110 to 120 K/ps, with its pressure corrected to DFT's, to 45% of their starting temperature, and then to 300 K in a few ps. VASP, in r²SCAN+rVV10 without spin, then relaxed each glass's atoms and volume at 0 K. Springs kept the hot anions from pairing. So fast a quench leaves more disorder than a real glass has, and the composition may really crystallise or unmix.", "cell": "Number 1 of 6. One cell's values scatter about the glass's.", "atoms_in_the_cell": {"Al": 26, "B": 2, "O": 62, "Si": 10}, "structure": {"method": "A learned potential's quench, last relaxed in r²SCAN+rVV10 by our DFT code.", "cubic_cell_side_angstrom": 10.587, "positions_angstrom": {"Al": [[2.17, 5.48, 1.8], [2.45, 3.87, 6.17], [1.69, 9.1, 10.28], [7.09, 5.07, 2.26], [2.98, 8.55, 2.04], [5.83, 5.8, 7.63], [2.57, 6.91, 7.14], [1.32, 1.17, 5.02], [4.55, 0.87, 10.06], [5.58, 4.03, 4.84], [0.5, 0.59, 7.96], [9.86, 5.22, 3.06], [5.34, 6.94, 3.48], [7.27, 2.58, 0.31], [3.71, 6.57, 10.06], [10.4, 7.31, 5.69], [4.48, 7.95, 5.75], [0.59, 6.59, 8.87], [6.27, 10.03, 4.48], [2.12, 6.33, 4.29], [8.64, 2.49, 7.89], [3.0, 10.24, 7.59], [4.57, 3.77, 0.8], [10.01, 2.93, 5.08], [9.65, 10.09, 4.44], [8.36, 9.86, 6.7]], "B": [[7.54, 7.8, 8.36], [1.86, 9.1, 4.32]], "O": [[1.09, 3.02, 5.57], [6.51, 5.07, 6.05], [1.47, 7.93, 4.93], [4.98, 4.75, 8.73], [8.75, 5.09, 1.48], [4.3, 0.22, 8.53], [5.68, 5.11, 3.44], [7.66, 1.16, 7.09], [8.25, 2.18, 1.7], [6.17, 1.14, 0.32], [6.55, 9.2, 0.81], [1.78, 0.59, 6.68], [7.91, 10.25, 4.97], [0.46, 5.46, 1.5], [3.92, 6.76, 4.53], [7.87, 2.97, 9.34], [3.44, 5.16, 0.61], [10.28, 2.06, 7.98], [2.27, 5.58, 5.99], [0.1, 1.12, 2.06], [1.72, 10.26, 8.98], [9.65, 10.04, 8.18], [0.2, 6.03, 4.28], [5.45, 2.49, 7.47], [4.25, 2.65, 9.96], [4.18, 10.45, 0.89], [6.45, 2.56, 5.08], [7.2, 6.52, 8.3], [4.69, 7.91, 2.09], [10.18, 5.38, 9.57], [2.4, 6.39, 8.87], [8.89, 6.42, 6.11], [2.96, 3.32, 7.72], [4.51, 6.77, 7.09], [4.1, 2.95, 2.23], [2.31, 4.52, 3.26], [10.03, 1.21, 4.98], [3.04, 9.25, 3.67], [3.86, 3.54, 4.97], [5.38, 7.01, 10.28], [5.98, 0.13, 2.93], [0.97, 10.13, 4.32], [9.55, 9.44, 2.79], [2.4, 1.73, 3.78], [5.43, 0.25, 5.83], [6.31, 3.99, 0.99], [10.35, 3.21, 0.58], [10.05, 3.39, 3.28], [8.3, 8.16, 9.5], [2.94, 8.02, 0.19], [6.79, 6.82, 2.06], [0.7, 7.12, 7.24], [5.84, 8.29, 4.65], [9.72, 8.96, 5.82], [7.24, 8.76, 7.45], [3.17, 8.7, 6.76], [8.2, 5.08, 3.93], [0.28, 8.13, 9.75], [1.36, 9.52, 1.38], [8.82, 3.71, 6.18], [9.71, 10.13, 0.22], [2.24, 6.99, 2.56]], "Si": [[3.14, 3.09, 3.49], [9.8, 2.43, 1.92], [10.0, 4.78, 0.43], [10.45, 10.14, 1.7], [9.53, 9.14, 9.55], [6.21, 1.56, 6.34], [4.39, 3.28, 8.4], [5.76, 10.5, 1.4], [5.92, 7.73, 1.0], [8.14, 5.14, 5.61]]}}, "density": {"method": "The volume that VASP's r²SCAN+rVV10 gave after the learned potential's quench.", "known_error": "It was 4% from the measured density (root mean square) in 45 oxide glasses and dense films.", "g_per_cm3": 2.79}, "thermal_conductivity": {"method": "Calculated by the harmonic theory of Allen and Feldman, in r²SCAN+rVV10 without spin, by our plane-wave PAW DFT code. That relaxed the cell's atoms again at its volume, to 0.003 eV/Å, and found its force constants by perturbation theory, at 500 eV and Γ. They were interpolated to 4×4×4 wavevectors, with the long-ranged forces of the Born charges. A mode's diffusivity sums its couplings to the others by the heat flux, and we gave that sum's delta function a Gaussian's standard deviation of 1.6 meV, which is four spacings of the lower half of the modes. The modes have Bose–Einstein statistics, and the structure is frozen at every temperature. Anharmonicity, the long free paths of sound waves, any electrons' heat and a film's interfaces are left out.", "known_error": "It usually reads low, and it failed its check on films. For about 55 bulk oxide glasses at room temperature, it gave a median 0.8 of the measured value, and 0.65 to 1.1 for eight in ten. About a quarter of those were measured as diffusivities, which we multiplied by our own heat capacities. For 19 oxide and nitride films the median was 0.8 too, but that range was 0.5 to 1.6, and it predicted the changes between one laboratory's films no better than assuming none. In–Zn and In–Ga–Zn oxides read 0.45 to 0.75, and no oxide of Hf or Zr could be checked. Other temperatures are nearly unchecked, and the cold values can be much lower still, as Si₃N₄'s was at 100 K.", "at_300_k_w_per_m_k": 1.11, "along_x_y_and_z_at_300_k_w_per_m_k": [1.06, 1.03, 1.23], "by_temperature_w_per_m_k": {"100 K": 0.459, "150 K": 0.699, "200 K": 0.878, "250 K": 1.01, "300 K": 1.11, "400 K": 1.24, "500 K": 1.31, "600 K": 1.36}}, "dielectric_response": {"method": "Perturbation theory in r²SCAN+rVV10 by our DFT code, on a shifted 2×2×2 mesh, with the ions' part from the harmonic modes at Γ. One soft mode can dominate that part in a cell.", "known_error": "These weren't themselves checked against measurements. In 356 oxide cells both constants were a median 2% above those of a method in VASP, whose static constant erred by about 25% against measured oxides. That one was 1.6 to 1.8 times too high for five of nine films with much La or Zr, and only 0.4 to 0.6 of the four highest measured constants, those of Nb₂O₅, SrTa₂O₆, LaLuO₃ and a bismuth borate.", "electronic_dielectric_constant": 2.57, "static_dielectric_constant": 6.03, "mean_born_charges_e": {"Al": 2.73, "B": 2.14, "O": -1.72, "Si": 3.14}}, "run_times": ["r²SCAN+rVV10 relaxation, perturbation theory with a field and Allen–Feldman sums in our DFT code (100 atoms): 351 s on 16 vCPUs (AMD EPYC)."]}